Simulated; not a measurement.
{"material": "amorphous Hf₆₂Ti₃₈ oxide", "nominal_atomic_percent": {"Hf": 20.67, "O": 66.67, "Ti": 12.67}, "how_its_cells_were_made": "The learned potential PET-MAD-S 1.6 cooled 6 melts of about 102 atoms (starting temperature 4000 to 4500 K) at 87 to 98 K/ps, with its pressure corrected to DFT's, to 45% of their starting temperature, and then to 300 K in a few ps. VASP, in r²SCAN+rVV10 without spin, then relaxed each glass's atoms and volume at 0 K. Springs kept the hot anions from pairing. So fast a quench leaves more disorder than a real glass has, and the composition may really crystallise or unmix.", "cell": "Number 6 of 6. One cell's values scatter about the glass's.", "atoms_in_the_cell": {"Hf": 21, "O": 68, "Ti": 13}, "structure": {"method": "A learned potential's quench, last relaxed in r²SCAN+rVV10 by our DFT code.", "cubic_cell_side_angstrom": 10.736, "positions_angstrom": {"Hf": [[4.52, 10.19, 6.98], [6.41, 0.96, 4.17], [9.61, 2.14, 2.78], [2.85, 1.99, 7.55], [3.24, 6.67, 0.87], [3.49, 7.12, 5.77], [6.58, 2.39, 7.25], [0.61, 9.49, 1.97], [1.34, 6.41, 3.42], [9.57, 0.63, 6.36], [2.82, 9.79, 9.83], [4.35, 3.87, 4.6], [5.87, 8.66, 2.6], [1.55, 1.03, 4.6], [1.86, 6.48, 8.64], [6.85, 3.4, 2.06], [0.33, 8.4, 5.78], [9.08, 7.28, 3.06], [3.7, 0.95, 2.17], [10.36, 3.78, 8.18], [8.28, 10.34, 1.17]], "O": [[10.0, 0.34, 2.02], [2.79, 5.28, 10.17], [7.77, 2.38, 3.59], [9.21, 2.05, 7.91], [0.11, 5.42, 9.53], [3.79, 2.93, 9.1], [0.84, 3.96, 0.85], [8.8, 5.2, 7.92], [1.3, 2.69, 8.95], [0.64, 10.34, 5.58], [1.88, 7.78, 1.85], [7.16, 6.85, 6.4], [0.82, 4.33, 3.82], [7.29, 6.94, 2.05], [2.64, 5.44, 4.91], [5.63, 2.59, 5.31], [2.05, 7.93, 4.59], [1.92, 7.8, 7.04], [3.69, 0.01, 0.49], [8.91, 3.96, 1.89], [8.56, 6.05, 10.6], [8.19, 5.71, 4.33], [10.52, 8.64, 3.63], [4.82, 10.29, 3.06], [1.26, 4.97, 7.34], [3.05, 2.67, 1.07], [2.04, 10.62, 2.93], [7.67, 1.22, 5.97], [6.85, 9.67, 7.74], [5.12, 5.6, 5.63], [5.95, 10.15, 5.41], [2.7, 0.03, 8.14], [9.42, 8.67, 1.38], [7.33, 10.32, 2.92], [6.22, 6.96, 9.25], [3.8, 6.14, 7.71], [10.1, 1.49, 4.62], [10.41, 6.15, 2.05], [0.91, 9.9, 10.66], [6.84, 2.07, 9.22], [0.27, 7.77, 9.23], [5.05, 7.35, 1.06], [5.87, 4.7, 3.37], [4.94, 8.21, 6.54], [1.1, 2.31, 6.3], [8.55, 8.35, 9.25], [3.23, 3.5, 6.24], [10.06, 4.18, 6.06], [2.78, 5.31, 2.32], [3.21, 0.56, 5.73], [7.25, 8.1, 4.16], [5.45, 2.03, 2.54], [3.07, 2.54, 3.68], [8.97, 0.11, 10.03], [0.89, 2.07, 2.74], [9.41, 3.44, 10.07], [6.23, 4.68, 0.57], [9.86, 7.21, 7.04], [6.66, 9.29, 0.42], [7.95, 1.75, 1.01], [4.98, 1.31, 7.51], [8.87, 9.45, 5.85], [10.45, 10.16, 7.87], [2.79, 7.79, 9.97], [10.45, 6.57, 4.79], [4.71, 9.41, 9.0], [6.2, 4.35, 7.63], [4.86, 7.38, 3.83]], "Ti": [[9.95, 4.86, 0.62], [2.52, 3.43, 10.18], [10.16, 9.46, 9.42], [9.42, 6.73, 8.92], [1.36, 4.15, 5.69], [8.44, 1.9, 9.84], [6.37, 6.28, 4.39], [9.12, 5.77, 6.04], [1.84, 3.54, 2.35], [5.65, 6.02, 7.55], [6.44, 8.86, 9.33], [6.74, 6.33, 0.36], [7.16, 8.83, 6.04]]}}, "density": {"method": "The volume that VASP's r²SCAN+rVV10 gave after the learned potential's quench.", "known_error": "It was 4% from the measured density (root mean square) in 45 oxide glasses and dense films.", "g_per_cm3": 7.32}, "thermal_conductivity": {"method": "Calculated by the harmonic theory of Allen and Feldman, in r²SCAN+rVV10 without spin, by our plane-wave PAW DFT code. That relaxed the cell's atoms again at its volume, to 0.003 eV/Å, and found its force constants by perturbation theory, at 500 eV and Γ. They were interpolated to 4×4×4 wavevectors, with the long-ranged forces of the Born charges. A mode's diffusivity sums its couplings to the others by the heat flux, and we gave that sum's delta function a Gaussian's standard deviation of 1.1 meV, which is four spacings of the lower half of the modes. The modes have Bose–Einstein statistics, and the structure is frozen at every temperature. Anharmonicity, the long free paths of sound waves, any electrons' heat and a film's interfaces are left out.", "known_error": "It usually reads low, and it failed its check on films. For about 55 bulk oxide glasses at room temperature, it gave a median 0.8 of the measured value, and 0.65 to 1.1 for eight in ten. About a quarter of those were measured as diffusivities, which we multiplied by our own heat capacities. For 19 oxide and nitride films the median was 0.8 too, but that range was 0.5 to 1.6, and it predicted the changes between one laboratory's films no better than assuming none. In–Zn and In–Ga–Zn oxides read 0.45 to 0.75, and no oxide of Hf or Zr could be checked. Other temperatures are nearly unchecked, and the cold values can be much lower still, as Si₃N₄'s was at 100 K.", "cautions": ["Some of these results are doubtful; see the notes after them."], "at_300_k_w_per_m_k": 0.882, "along_x_y_and_z_at_300_k_w_per_m_k": [0.849, 0.843, 0.954], "by_temperature_w_per_m_k": {"100 K": 0.397, "150 K": 0.574, "200 K": 0.71, "250 K": 0.81, "300 K": 0.882, "400 K": 0.974, "500 K": 1.03, "600 K": 1.06}, "notes_on_the_results": {"cautions": ["In this cell, some interpolated modes away from Γ are imaginary, and are left out.", "In this cell, halving or doubling the Gaussian changes the value at 100 K by 11%."]}}, "dielectric_response": {"method": "Perturbation theory in r²SCAN+rVV10 by our DFT code, on a shifted 2×2×2 mesh, with the ions' part from the harmonic modes at Γ. One soft mode can dominate that part in a cell.", "known_error": "These weren't themselves checked against measurements. In 356 oxide cells both constants were a median 2% above those of a method in VASP, whose static constant erred by about 25% against measured oxides. That one was 1.6 to 1.8 times too high for five of nine films with much La or Zr, and only 0.4 to 0.6 of the four highest measured constants, those of Nb₂O₅, SrTa₂O₆, LaLuO₃ and a bismuth borate.", "electronic_dielectric_constant": 4.71, "static_dielectric_constant": 24.5, "mean_born_charges_e": {"Hf": 5.23, "O": -2.54, "Ti": 4.85}}, "run_times": ["r²SCAN+rVV10 relaxation, perturbation theory with a field and Allen–Feldman sums in our DFT code (102 atoms): 927 s on 16 vCPUs (AMD EPYC)."]}